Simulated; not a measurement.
{"formula": "LiPr2AgO2Se2", "space_group": "P-4m2", "property": "band gap", "method": {"name": "HSE06, without phonons or spin–orbit coupling", "program": "our DFT code", "known_error": "In our tests on 80 compounds of Cu or Ag, HSE06 missed the measured gap by 0.35 eV on average, and was usually too narrow."}, "notes": ["Real 4f levels can lie within the gap, and absorb light below it.", "The remaining notes are on the crystal's structure and ground state.", "Pr is calculated as trivalent, with its 4f electrons held in the core, so their moment and levels are left out. Its PAW file is pslibrary's, regenerated with an added f projector that was set by agreement with VASP.", "Pr's filled 4f level can really lie above the anions' bands, and narrow the gap greatly. Pr₂O₃'s measured optical gap is 3.9 eV (quoted by Boust et al., arXiv:2110.00400), while in our test HSE06 gave 5.3 with Pr's 4f shell frozen."], "structure": {"cell": {"a": 4.087, "c": 9.236}, "sites": [["Li", "1a", 0, 0, 0], ["Ag", "1b", 0.5, 0.5, 0], ["Pr", "2g", 0, 0.5, 0.3705], ["O", "1c", 0.5, 0.5, 0.5], ["O", "1d", 0, 0, 0.5], ["Se", "2g", 0, 0.5, 0.814]], "relaxed_in": "r²SCAN", "starting_structure": "a calculated one from the Open Quantum Materials Database"}, "values": {"band_gap_eV": 2.85, "gap_type": "direct", "valence_top_at": "Γ", "conduction_bottom_at": "Γ", "least_direct_gap_eV": 2.85}, "ground_state": {"method": "r²SCAN", "program": "our DFT code", "energy_above_hull_meV_per_atom": 4, "band_gap_eV": 2.41, "magnetic_order_without_4f_moments": "none"}, "run_times": {"this_property": ["Our DFT code, HSE06 single point with band energies (8 atoms, 64 k-points, bands at 1 k-point): 20 s on 16 vCPUs (AMD EPYC)."]}}